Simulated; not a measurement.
{"material": "amorphous SiO₂/largely crystalline HfO₂ with an oxide layer of Pm, at 3.6×10¹⁴ cations/cm²", "family": "thinner and thicker dipole layers between amorphous silica and largely crystalline hafnia", "design": {"dopant": "Pm", "codopant": null, "share": 50, "cations": 4}, "added_cations_1e14_per_cm2": {"Pm": 3.63}, "method": "Learned potentials made this structure. NEP89 quenched the two films, and PET-MAD relaxed them, and then, with every mass set to 25 u, melted the middle of the stack at 5000 K, held it at 3200 K for 4.5 ps, cooled it to 1400 K in 9 ps and then to 100 K, and relaxed it. r²SCAN in our DFT code at 500 eV (PAW, Γ point, dipole correction) then relaxed it for up to 12 steps, towards 0.12 eV/Å. Atoms tagged 0 stayed where the potentials put them, and those tagged 2 moved as one body. The undoped stacks' and crystalline oxides' values were calculated beforehand in our DFT code, with the same PAW files. A threshold shift is the vacuum step of a blank, which is the same stack with a layer of HfO₂, less this stack's. The learned potential is poor for open 4f shells, so it melted La in place of Pm, and only the DFT relaxation tells the two apart. There Pm is trivalent, with its 4f electrons held in the core, so their levels are left out of the gap. The blank's layer has as many cations as this one. What HSE06 adds to the blank is taken from a blank with eight. No cell was tested for whether bonds still join the silica to the hafnia.", "check_against_measurements": "At this dose the method failed its check. With La, Al and Y, mean shifts from the blank were 0.165 V off, where predicting no shift gives 0.166, though the three came out in the measured order. From the stack with no layer, which wasn't the check's zero, they were 0.05 V off. The measured values were interpolated or scaled from other doses, and the other elements and quantities are unchecked at this one. No measured shift was compared for Pm.", "limits": "There is no silicon channel, gate metal or fixed charge, and the layer was put at the interface by hand. The potentials have no explicit long-range electrostatics. PET-MAD's energies favour large dipoles more than r²SCAN's do, so it probably exaggerates differences between layers. The slab's free faces can set its gap. The melt's height is fixed by an assumed volume for each oxide, which the added thickness mostly repeats.", "note": "This is one small glass. Its step scatters from glass to glass by 0.6 to 1.2 V, depending on the layer, so only the mean of many is a prediction. A state's shares are as our DFT code divides it among the atoms, and another division would give other shares.", "caution": "Some of these results are doubtful; see the notes after them.", "zero_of_the_shifts": "The blank only adds HfO₂ to HfO₂, which should shift nothing, yet its vacuum step lies 0.21 ± 0.05 V from that of the stack with no layer, for an unknown cause. So the zero of these shifts is unsure by about that much, and those from the blank were mostly more negative than the measured ones.", "threshold_shift_of_all_cells_V": {"mean": -0.421, "standard_error": 0.082, "cells": 128, "mean_from_the_stack_with_no_layer": -0.207}, "r2SCAN": {"vacuum_step_hafnia_less_silica_eV": -0.837, "slab_gap_eV": 4.349, "highest_filled_state_shares": {"O": 0.95, "Si": 0.0, "Hf": 0.04, "Pm": 0.01}, "lowest_empty_state_shares": {"O": 0.52, "Si": 0.04, "Hf": 0.1, "Pm": 0.35}, "threshold_shift_V": -0.352, "largest_force_left_eV_per_angstrom": 0.051, "dopants": {"Pm": {"effective_coordination_number": 4.83, "oxygen_bond_angstrom": 2.356, "share_of_its_oxygens_on_Si": 0.52, "share_of_its_oxygens_on_Hf": 0.76}}, "Si_O_Si_bridges": 41, "oxygens_on_one_Si": 14, "O_O_bonds": 0}, "structure_from_the_learned_potentials": {"cell_angstrom": [10.5, 10.5, 28.0], "elements": "O O Si O O O O O O O Si O O O Si Si O O Si Si O O Si Si O O Si O Si Si O Si Si Si Si Si O Si Si O Si O Si O O O O O Si O O O O O O Si O O O O O O O Si O O Si O O O O O O Hf Hf Hf O O O Hf O O O O O Hf O O O Hf Hf Hf O O O Hf O O O O O Hf O O O O O O O Hf O O O O Hf O Hf O O Hf Hf O O O Hf O O O O O Hf O Hf Hf Hf Hf O Hf O O O Hf O Hf Pm Pm Pm O O O O O Pm O", "tags": "1010001011010010111101101000001110001111111110101111000010000010000101112211222121112211111212222121121221212212111112122111222222211112111222211111111111", "positions_angstrom": [[8.403, 8.828, 10.15], [10.096, 2.97, 6.206], [1.596, 10.099, 11.608], [10.276, 7.886, 8.329], [8.275, 9.634, 7.685], [0.673, 5.413, 7.447], [8.441, 5.113, 10.405], [6.567, 9.819, 5.54], [1.181, 6.369, 9.875], [3.727, 2.13, 11.332], [7.968, 6.648, 6.554], [4.428, 3.1, 14.526], [10.433, 0.871, 7.75], [6.603, 4.826, 8.547], [5.55, 6.227, 12.424], [10.237, 1.318, 6.195], [2.437, 5.744, 14.802], [7.653, 9.23, 12.68], [7.408, 9.65, 11.161], [1.759, 5.185, 10.759], [8.426, 7.992, 5.699], [7.643, 2.506, 13.044], [7.608, 2.236, 11.464], [3.906, 7.888, 8.105], [5.849, 9.495, 10.738], [9.047, 0.356, 5.571], [1.273, 0.52, 8.581], [5.052, 3.951, 6.725], [8.095, 9.594, 6.073], [8.754, 8.41, 8.637], [6.636, 3.256, 10.672], [4.446, 8.814, 11.106], [3.2, 2.626, 9.909], [2.573, 0.771, 6.041], [4.541, 2.48, 7.176], [5.128, 10.182, 6.206], [3.28, 9.802, 11.683], [8.073, 0.581, 16.821], [8.205, 5.642, 14.267], [4.447, 5.227, 13.036], [6.859, 4.776, 10.119], [4.861, 7.724, 12.31], [2.877, 5.05, 13.425], [2.86, 4.252, 10.064], [2.113, 5.836, 12.19], [2.347, 10.496, 7.477], [9.165, 2.654, 11.043], [4.578, 6.407, 7.956], [9.558, 3.974, 10.175], [0.438, 4.225, 11.002], [5.923, 5.813, 10.905], [7.59, 0.742, 10.944], [7.896, 7.128, 8.124], [5.435, 1.147, 6.888], [3.135, 2.264, 6.38], [9.962, 4.317, 7.168], [7.718, 4.315, 15.144], [4.354, 2.448, 8.782], [2.32, 7.533, 7.866], [6.473, 6.124, 6.197], [8.878, 5.3, 6.444], [1.109, 0.936, 5.36], [3.949, 8.23, 9.688], [0.96, 6.769, 8.341], [9.624, 3.639, 8.615], [4.681, 8.892, 7.091], [5.628, 5.337, 7.348], [1.868, 1.927, 9.239], [3.78, 10.468, 5.282], [8.495, 7.032, 15.105], [1.408, 1.071, 12.328], [1.157, 10.108, 9.962], [5.722, 5.59, 20.708], [6.977, 2.088, 22.289], [8.138, 4.022, 17.317], [5.547, 2.143, 18.491], [8.445, 5.592, 20.894], [5.722, 2.088, 20.707], [5.685, 0.339, 22.664], [3.49, 7.47, 17.098], [5.683, 7.345, 22.663], [1.338, 0.592, 17.579], [0.928, 8.946, 12.512], [9.551, 5.116, 13.512], [0.43, 3.84, 22.656], [9.561, 7.34, 21.182], [9.759, 5.453, 16.996], [10.038, 7.317, 18.982], [6.354, 2.966, 16.702], [3.064, 0.039, 16.626], [6.332, 2.564, 14.684], [6.979, 9.087, 22.289], [6.975, 0.574, 18.047], [3.197, 2.091, 20.903], [5.725, 9.085, 20.706], [9.559, 3.84, 21.181], [0.431, 0.34, 22.656], [7.465, 8.203, 18.448], [8.447, 9.089, 20.895], [4.662, 5.793, 16.873], [2.741, 8.556, 15.56], [4.309, 7.343, 21.194], [4.655, 0.358, 19.16], [8.126, 7.338, 22.712], [2.871, 3.84, 22.716], [4.729, 7.391, 18.968], [5.683, 3.842, 22.664], [4.054, 1.733, 17.107], [8.124, 3.84, 22.708], [1.722, 9.089, 22.289], [9.615, 3.778, 19.015], [0.429, 7.34, 22.656], [2.108, 6.16, 17.688], [7.389, 0.974, 15.38], [5.717, 5.502, 18.593], [5.31, 0.839, 13.774], [0.182, 1.992, 18.509], [0.473, 5.584, 20.7], [4.404, 3.887, 18.944], [1.723, 5.588, 22.288], [6.978, 5.59, 22.289], [1.417, 3.522, 17.967], [2.557, 8.956, 18.184], [0.121, 8.348, 16.721], [9.56, 0.341, 21.183], [3.194, 9.093, 20.903], [2.87, 0.341, 22.718], [3.195, 5.592, 20.902], [0.47, 2.088, 20.701], [8.126, 0.339, 22.711], [4.311, 0.341, 21.194], [9.833, 0.202, 19.096], [8.768, 7.453, 17.141], [0.62, 9.172, 18.485], [5.856, 9.246, 18.608], [4.311, 3.842, 21.192], [6.943, 3.777, 18.91], [3.466, 1.674, 13.315], [7.34, 5.862, 17.482], [0.472, 9.085, 20.701], [8.443, 2.089, 20.895], [1.724, 2.09, 22.288], [2.869, 7.34, 22.716], [0.516, 5.375, 18.514], [3.248, 3.94, 16.551], [0.905, 7.741, 14.456], [6.529, 9.422, 14.556], [2.22, 3.533, 13.386], [9.11, 1.886, 17.088], [8.369, 9.54, 16.409], [2.551, 0.829, 14.898], [4.933, 9.19, 16.783], [10.445, 2.973, 13.153], [6.884, 6.127, 13.339]]}, "structure_after_r2SCAN": {"cell_angstrom": [10.5, 10.5, 28.0], "elements": "O O Si O O O O O O O Si O O O Si Si O O Si Si O O Si Si O O Si O Si Si O Si Si Si Si Si O Si Si O Si O Si O O O O O Si O O O O O O Si O O O O O O O Si O O Si O O O O O O Hf Hf Hf O O O Hf O O O O O Hf O O O Hf Hf Hf O O O Hf O O O O O Hf O O O O O O O Hf O O O O Hf O Hf O O Hf Hf O O O Hf O O O O O Hf O Hf Hf Hf Hf O Hf O O O Hf O Hf Pm Pm Pm O O O O O Pm O", "tags": "1010001011010010111101101000001110001111111110101111000010000010000101112211222121112211111212222121121221212212111112122111222222211112111222211111111111", "positions_angstrom": [[8.388, 8.731, 10.149], [10.096, 2.97, 6.206], [1.514, 9.947, 11.52], [10.276, 7.886, 8.329], [8.275, 9.634, 7.685], [0.673, 5.413, 7.447], [8.377, 5.049, 10.437], [6.567, 9.819, 5.54], [1.163, 6.332, 9.874], [3.679, 2.028, 11.287], [7.968, 6.648, 6.554], [4.367, 2.779, 14.297], [10.433, 0.871, 7.75], [6.603, 4.826, 8.547], [5.411, 6.03, 12.34], [10.237, 1.318, 6.195], [2.426, 5.607, 14.802], [7.754, 9.242, 12.618], [7.401, 9.589, 11.12], [1.69, 5.126, 10.764], [8.426, 7.992, 5.699], [7.614, 2.145, 12.886], [7.582, 2.072, 11.296], [3.906, 7.888, 8.105], [5.817, 9.393, 10.826], [9.047, 0.356, 5.571], [1.273, 0.52, 8.581], [5.052, 3.951, 6.725], [8.095, 9.594, 6.073], [8.754, 8.41, 8.637], [6.606, 3.166, 10.616], [4.408, 8.72, 11.138], [3.183, 2.605, 9.898], [2.573, 0.771, 6.041], [4.541, 2.48, 7.176], [5.128, 10.182, 6.206], [3.212, 9.697, 11.697], [7.986, 0.086, 16.535], [8.105, 5.26, 14.034], [4.298, 5.042, 12.938], [6.806, 4.7, 10.11], [4.8, 7.575, 12.312], [2.758, 4.871, 13.411], [2.842, 4.224, 10.11], [1.961, 5.743, 12.241], [2.347, 10.496, 7.477], [9.133, 2.548, 10.936], [4.578, 6.407, 7.956], [9.507, 3.933, 10.173], [0.405, 4.13, 10.966], [5.757, 5.69, 10.804], [7.545, 0.633, 10.644], [7.896, 7.128, 8.124], [5.435, 1.147, 6.888], [3.135, 2.264, 6.38], [9.962, 4.317, 7.168], [7.612, 3.931, 14.881], [4.354, 2.448, 8.782], [2.32, 7.533, 7.866], [6.473, 6.124, 6.197], [8.878, 5.3, 6.444], [1.109, 0.936, 5.36], [3.931, 8.208, 9.69], [0.96, 6.769, 8.341], [9.624, 3.639, 8.615], [4.681, 8.892, 7.091], [5.628, 5.337, 7.348], [1.845, 1.925, 9.23], [3.78, 10.468, 5.282], [8.412, 6.651, 14.836], [1.308, 0.915, 12.214], [1.149, 10.031, 9.883], [5.597, 5.041, 20.313], [6.852, 1.539, 21.894], [8.068, 3.546, 17.029], [5.491, 1.614, 18.147], [8.32, 5.043, 20.5], [5.598, 1.54, 20.312], [5.56, -0.21, 22.269], [3.317, 6.875, 16.542], [5.558, 6.796, 22.269], [1.346, 0.064, 17.37], [0.812, 8.765, 12.327], [9.444, 4.785, 13.258], [0.305, 3.292, 22.261], [9.437, 6.792, 20.787], [9.681, 4.958, 16.628], [9.948, 6.792, 18.607], [6.315, 2.508, 16.422], [3.021, -0.454, 16.324], [6.248, 2.138, 14.449], [6.854, 8.538, 21.894], [6.88, 0.055, 17.746], [3.073, 1.542, 20.509], [5.601, 8.537, 20.311], [9.435, 3.292, 20.786], [0.306, -0.209, 22.262], [7.336, 7.726, 18.106], [8.322, 8.541, 20.501], [4.601, 5.247, 16.462], [2.577, 8.243, 15.148], [4.184, 6.794, 20.799], [4.49, -0.194, 18.739], [8.002, 6.79, 22.317], [2.747, 3.292, 22.321], [4.605, 6.844, 18.555], [5.559, 3.294, 22.27], [4.059, 1.262, 16.732], [8.0, 3.292, 22.313], [1.597, 8.54, 21.894], [9.533, 3.251, 18.651], [0.305, 6.791, 22.262], [2.09, 5.606, 17.472], [7.254, 0.513, 15.133], [5.6, 4.995, 18.204], [5.174, 0.44, 13.61], [0.099, 1.456, 18.146], [0.348, 5.036, 20.305], [4.287, 3.356, 18.544], [1.598, 5.039, 21.893], [6.854, 5.042, 21.894], [1.268, 2.988, 17.479], [2.508, 8.372, 17.73], [0.034, 7.892, 16.373], [9.436, -0.208, 20.788], [3.07, 8.544, 20.508], [2.746, -0.208, 22.324], [3.071, 5.043, 20.507], [0.345, 1.54, 20.307], [8.002, -0.21, 22.316], [4.186, -0.208, 20.8], [9.726, -0.343, 18.691], [8.675, 6.982, 16.855], [0.594, 8.651, 18.134], [5.677, 8.673, 18.217], [4.187, 3.294, 20.797], [6.855, 3.278, 18.611], [3.389, 1.344, 13.195], [7.279, 5.38, 17.206], [0.347, 8.537, 20.306], [8.318, 1.541, 20.5], [1.599, 1.541, 21.893], [2.745, 6.792, 22.322], [0.436, 4.839, 18.131], [3.208, 3.392, 16.336], [0.75, 7.463, 14.15], [6.469, 9.035, 14.363], [2.061, 3.387, 13.406], [9.035, 1.376, 16.751], [8.256, 9.054, 16.077], [2.398, 0.572, 14.743], [4.855, 8.635, 16.331], [10.403, 2.718, 12.974], [6.775, 5.817, 13.167]]}, "notes_on_the_results": {"known_limit": "Where our DFT code holds a lanthanide's 4f shell in the core, it uses pslibrary's PAW files with an added f projector. That projector was set by agreement with VASP, so a repeat in VASP isn't wholly independent. "}, "run_times": ["melt and quench of 2 cells with the learned potential PET-MAD, 64 runs (154 atoms): 2,827 to 5,290 s each on 4 vCPUs (AMD EPYC).", "r²SCAN relaxation in our DFT code, 128 runs (154 atoms): 116 to 854 s each on 16 vCPUs (AMD EPYC, Intel Xeon).", "HSE06 single point in our DFT code, 4 runs (154 atoms): 492 to 603 s each on 16 vCPUs (AMD EPYC)."]}